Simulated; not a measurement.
{"formula": "La2O2ICl", "space_group": "P4mm", "property": "refractive index and optical absorption", "method": {"name": "r²SCAN by independent particles, moved to HSE06's gap, without excitons, local fields, phonons or spin–orbit coupling", "program": "dft", "known_error": "In our tests on 54 crystals with direct gaps over 1.2 eV, it missed the refractive index measured below the gap by 3% on average, while Abbe numbers were about a quarter too high, and absorption near the edge was often only half the measured."}, "notes": ["If p, d or f levels of I form a band edge, spin–orbit coupling mixes them, which can brighten a weak or forbidden transition, though not one that parity forbids, and can shrink the spread between polarisations. r²SCAN misplaces the f levels of La, so the transitions from or to them are unreliable.", "The remaining notes are on the crystal's structure and ground state.", "The gap in r²SCAN is typically 20 to 30% too narrow, by our tests.", "With spin–orbit coupling a gap in r²SCAN is usually too narrow, so it needn't be nearer the real one than the gap without."], "caution": "Some of these results are doubtful; see the notes after them.", "values": {"refractive_index_at_long_wavelengths": 2.03, "electronic_permittivity": 4.12, "refractive_index_at_589_nm": 2.07, "refractive_index_at_589_nm_by_polarisation": {"across c": 2.09, "along c": 2.04}, "birefringence_at_long_wavelengths": 0.046, "birefringence_at_589_nm": 0.048, "abbe_number": 33, "onset_of_direct_absorption_at_1_per_μm_eV": 5.08, "onset_above_band_gap_eV": 0.21, "onset_of_direct_absorption_at_10_per_μm_eV": 5.58, "direct_absorption_at_589_nm_per_μm": 0, "efficiency_of_an_ideal_solar_cell_0.5_μm_thick_by_direct_absorption_percent": 0.0}, "structure": {"cell": {"a": 4.128, "c": 8.19}, "sites": [["La", "1a", 0, 0, 0], ["La", "1b", 0.5, 0.5, 0.294], ["O", "2c", 0.5, 0, 0.152], ["I", "1a", 0, 0, 0.5315], ["Cl", "1b", 0.5, 0.5, 0.8437]], "relaxed_in": "r²SCAN", "starting_structure": "a calculated one, made by putting other elements into a structure from the Materials Project or the Crystallography Open Database and relaxing it with the learned potential PET-OMat"}, "ground_state": {"method": "r²SCAN", "program": "dft", "energy_above_hull_meV_per_atom": 23, "magnetic_order": "none"}, "notes_on_the_results": {"notes": ["Every transition is moved up by 0.94 eV, which makes the least direct gap 4.86 eV, as in HSE06. That is also its band gap.", "The transition across r²SCAN's least direct gap, at Γ, is weak: its Kane energy 2|p|²/m is 0.46 eV, as a mean over polarisations (0.69 across c and 0.00 along c). That is summed over the 2 transitions within about 0.03 eV of the lowest. The first transition at that point whose mean Kane energy is 1 eV or more lies 0.58 eV higher.", "Some polarisation reaches 1 per μm at 4.99 eV, and at 5.70 eV all of them do, a spread of 0.71 eV. By axis, it is first reached at 4.99 eV across c and 5.70 eV along c. In between, the strongest absorption falls back to 1.3 per μm, at 5.38 eV.", "Up to 12 eV, the mean ε₂, smoothed by 0.1 eV, has peaks of 5.7 at 6.4 eV, 5.9 at 8.4 eV and 6.6 at 9.6 eV.", "Spin–orbit coupling, which is left out, narrows the least direct gap by 0.33 eV, and may move the onsets by as much.", "The onsets share the error of HSE06's gap. In our tests on crystals other than halides to which it gave 4 to 6 eV, HSE06 missed 14 measured band gaps by 0.4 eV on average, nearly always too narrow, and 28 edges of absorption by as much, either way."]}, "run_times": {"this_property": ["HSE06 single point with band energies (6 atoms, 75 k-points, bands at 3 k-points): 13 s on 16 vCPUs (Intel Xeon).", "r²SCAN single point with independent-particle optics (6 atoms, 128 k-points, 80 bands, k·p interpolation between the k-points): 40 s on 4 vCPUs (Intel Xeon).", "r²SCAN single point with independent-particle optics (6 atoms, 128 k-points, 1 k-point for the optics, 38 empty bands): 16 s on 4 vCPUs (Intel Xeon).", "Together these used 7.2 vCPU-minutes."]}}